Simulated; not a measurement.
{"formula": "AsOF3", "space_group": "P1", "property": "refractive index and optical absorption", "method": {"name": "r²SCAN+rVV10 by independent particles, moved to HSE06's gap, without excitons, local fields, phonons or spin–orbit coupling", "program": "dft", "known_error": "In our tests on 54 crystals with direct gaps over 1.2 eV, it missed the refractive index measured below the gap by 3% on average, while Abbe numbers were about a quarter too high, and absorption near the edge was often only half the measured."}, "notes": ["Local fields would lower the index and the absorption most for light polarised perpendicular to its chains.", "The remaining notes are on the crystal's structure and ground state.", "The gap of a halide in r²SCAN+rVV10 is typically 25 to 35% too narrow, by our tests."], "caution": "The crystal's structure or ground state is in some doubt; see the notes after the results.", "values": {"refractive_index_at_long_wavelengths": 1.54, "electronic_permittivity": 2.37, "refractive_index_at_589_nm": 1.55, "refractive_index_at_589_nm_by_polarisation": {"at 41° from b": 1.52, "at 30° from c": 1.54, "at 10° from a": 1.59}, "birefringence_at_long_wavelengths": 0.062, "birefringence_at_589_nm": 0.066, "abbe_number": 65, "onset_of_direct_absorption_at_1_per_μm_eV": 6.08, "onset_above_band_gap_eV": 0.18, "onset_of_direct_absorption_at_10_per_μm_eV": 6.87, "direct_absorption_at_589_nm_per_μm": 0, "efficiency_of_an_ideal_solar_cell_0.5_μm_thick_by_direct_absorption_percent": 0.0}, "structure": {"cell": {"a": 5.243, "b": 5.217, "c": 5.27, "alpha": 87.98, "beta": 89.53, "gamma": 118.24}, "sites": [["As", "1a", 0, 0, 0], ["As", "1a", 0.4631, 0.8789, 0.6945], ["O", "1a", 0.1859, 0.7917, 0.8968], ["O", "1a", 0.6999, 0.7674, 0.7862], ["F", "1a", -0.1579, 0.7373, 0.237], ["F", "1a", 0.2812, 0.2141, 0.1847], ["F", "1a", 0.6341, 0.2287, 0.5958], ["F", "1a", 0.3281, 0.7146, 0.4262], ["F", "1a", 0.7966, 0.168, 0.0846], ["F", "1a", 1.1552, 0.2447, 0.7416]], "relaxed_in": "r²SCAN+rVV10", "starting_structure": "a guess, made by putting other elements into another crystal's structure, and relaxing or resizing it with learned potentials"}, "ground_state": {"method": "r²SCAN+rVV10", "program": "dft", "energy_above_hull_meV_per_atom": 6, "magnetic_order": "none"}, "notes_on_the_results": {"notes": ["Every transition is moved up by 1.43 eV, which makes the least direct gap 5.90 eV, as in HSE06. That is also its band gap.", "The transition across r²SCAN+rVV10's least direct gap, at Γ, is weak: its Kane energy 2|p|²/m is 0.38 eV, as a mean over polarisations. The first transition at that point whose mean Kane energy is 1 eV or more lies 0.79 eV higher.", "Some polarisation reaches 1 per μm at 5.93 eV, and at 6.61 eV all of them do, a spread of 0.68 eV. The first polarisation lies at 20° from a and the last at 38° from b, 88° apart.", "Up to 13 eV, the mean ε₂, smoothed, has peaks of 1.1 at 7.7 eV, 1.6 at 9.0 eV and 2.5 at 12.3 eV.", "The onsets share the error of HSE06's gap. In our tests on crystals other than halides to which it gave 4 to 6 eV, HSE06 missed 14 measured band gaps by 0.4 eV on average, nearly always too narrow, and 28 edges of absorption by as much, either way.", "The remaining notes are on the crystal's structure and ground state.", "The crystal's relaxation moved far from the starting structure.", "The crystal lies 6 meV per atom above another structure of this formula, one from our own calculations in space group P-1, made of separate As₄O₄F₁₂ molecules."]}, "run_times": {"this_property": ["HSE06 single point with band energies (10 atoms, 48 k-points, bands at 4 k-points): 19 s on 16 vCPUs (AMD EPYC).", "r²SCAN+rVV10 single point with independent-particle optics, 2 runs (10 atoms, 150 k-points): 38 s (1 k-point for the optics, 18 empty bands) and 4.7 min (29 empty bands) on 4 vCPUs (AMD EPYC).", "Together these used 27 vCPU-minutes."]}}